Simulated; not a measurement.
{"material": "amorphous SiO₂/largely crystalline HfO₂ with an oxide layer of 75% Ac and 25% Lu", "family": "dipole layers between amorphous silica and largely crystalline hafnia", "design": {"dopant": "Ac", "codopant": "Lu", "share": 25}, "added_cations_1e14_per_cm2": {"Ac": 5.44, "Lu": 1.81}, "method": "Learned potentials made this structure. NEP89 quenched the two films, and PET-MAD relaxed them, and then, with every mass set to 25 u, melted the middle of the stack at 5000 K, held it at 3200 K for 4.5 ps, cooled it to 1400 K in 9 ps and then to 100 K, and relaxed it. r²SCAN at 500 eV (PAW, Γ point, dipole correction) then relaxed it for up to 12 steps, towards 0.12 eV/Å. Atoms tagged 0 stayed where the potentials put them, and those tagged 2 moved as one body. The undoped stacks' and crystalline oxides' values were calculated beforehand in the DFT code, with the same PAW files. A threshold shift is the vacuum step of a blank, which is the same stack with a layer of HfO₂, less this stack's.", "check_against_measurements": "This method missed its check: for six elements, differences between mean shifts were 0.32 V off, where 0.25 was allowed and predicting no change gives 0.44. That supports a large change's direction, and not its size. The other quantities are unchecked. No measured shift was compared for Ac. No measured shift was compared for Lu.", "limits": "There is no silicon channel, gate metal or fixed charge, and the layer was put at the interface by hand. The potentials have no explicit long-range electrostatics. PET-MAD's energies favour large dipoles more than r²SCAN's do, so it probably exaggerates differences between layers. The slab's free faces can set its gap. The melt's height is fixed by an assumed volume for each oxide, which the added thickness mostly repeats.", "note": "This is one small glass. Its step scatters from glass to glass by 0.6 to 1.2 V, depending on the layer, so only the mean of many is a prediction. A state's shares are as the DFT code divides it among the atoms, and another division would give other shares.", "zero_of_the_shifts": "The blank only adds HfO₂ to HfO₂, which should shift nothing, yet its vacuum step lies 0.26 ± 0.05 V from that of the stack with no layer, for an unknown cause. So the zero of these shifts is unsure by about that much, and those from the blank were mostly more negative than the measured ones.", "threshold_shift_of_all_cells_V": {"mean": -0.499, "standard_error": 0.071, "cells": 128, "mean_from_the_stack_with_no_layer": -0.234}, "r2SCAN": {"vacuum_step_hafnia_less_silica_eV": -1.093, "slab_gap_eV": 4.146, "highest_filled_state_shares": {"O": 0.94, "Si": 0.0, "Hf": 0.04, "Ac": 0.01, "Lu": 0.02}, "lowest_empty_state_shares": {"O": 0.4, "Si": 0.0, "Hf": 0.6, "Ac": 0.0, "Lu": 0.0}, "threshold_shift_V": -0.831, "largest_force_left_eV_per_angstrom": 0.994, "dopants": {"Ac": {"effective_coordination_number": 5.32, "oxygen_bond_angstrom": 2.519, "share_of_its_oxygens_on_Si": 0.35, "share_of_its_oxygens_on_Hf": 0.58}, "Lu": {"effective_coordination_number": 5.55, "oxygen_bond_angstrom": 2.239, "share_of_its_oxygens_on_Si": 0.2, "share_of_its_oxygens_on_Hf": 0.6}}, "Si_O_Si_bridges": 45, "oxygens_on_one_Si": 6, "O_O_bonds": 0}, "structure_from_the_learned_potentials": {"cell_angstrom": [10.5, 10.5, 30.0], "elements": "O O O O O Si O Si O O O O Si O Si O Si O Si O O O O Si O Si Si Si O Si O O O Si O Si Si O Si Si O O Si O O Si O Si O O O O O O O Si Si O O O O Si O O O O O O Si O O Si O O O O Hf O Hf Hf Hf Hf O O O O O O O Hf O O O O O O Hf O Hf Hf O O O O O O Hf O O O O Hf O Hf O O O Hf O Hf O O O O Hf O O O O O Hf Hf Hf O O Hf Hf O O Hf O Hf Hf Hf O Ac O O Ac O Ac O O Ac Lu Ac O O O Lu Ac O O O", "tags": "11101000101010011001111111101001000111111101001000110011101000000100001011211122222121222121112122121111212211212121222222112212221211111211211211111111111111111111", "positions_angstrom": [[3.909, 1.894, 10.399], [2.385, 7.602, 9.936], [5.13, 5.752, 12.231], [7.817, 4.798, 8.197], [0.209, 4.244, 12.431], [1.522, 1.25, 6.446], [5.402, 3.393, 7.94], [4.64, 0.647, 6.577], [5.654, 1.896, 12.302], [2.52, 8.545, 5.626], [4.113, 4.698, 9.992], [1.077, 5.396, 6.927], [4.382, 0.534, 9.644], [9.558, 6.74, 8.158], [8.636, 4.002, 7.04], [9.369, 1.024, 9.453], [2.574, 7.508, 11.507], [3.071, 0.876, 6.332], [10.462, 2.067, 8.799], [4.033, 8.093, 11.991], [1.494, 8.451, 12.274], [7.863, 6.702, 10.268], [3.143, 1.211, 12.981], [9.645, 4.728, 13.599], [9.545, 4.88, 10.12], [10.47, 9.122, 12.531], [6.162, 0.298, 12.028], [1.106, 8.886, 6.343], [8.882, 3.463, 14.279], [4.436, 5.568, 5.945], [0.708, 10.421, 5.883], [0.65, 2.875, 10.05], [4.964, 9.688, 5.943], [10.241, 6.297, 6.738], [1.336, 2.779, 5.84], [8.167, 6.992, 11.865], [3.866, 4.999, 11.561], [7.752, 0.332, 11.694], [4.012, 2.125, 12.019], [9.12, 0.939, 11.068], [2.557, 5.934, 11.837], [9.386, 8.051, 12.002], [2.011, 4.146, 6.473], [10.31, 10.494, 11.656], [1.316, 8.785, 7.97], [4.153, 4.334, 8.424], [9.077, 2.511, 11.514], [5.995, 3.208, 6.416], [0.04, 7.7, 5.96], [4.352, 5.691, 7.566], [8.55, 5.7, 12.797], [0.023, 9.49, 14.074], [7.597, 3.036, 6.31], [9.241, 5.176, 6.071], [3.032, 10.137, 9.623], [10.127, 3.685, 11.024], [5.28, 7.276, 12.789], [9.753, 3.099, 7.782], [5.74, 10.123, 13.407], [5.626, 4.54, 5.551], [3.855, 8.33, 7.865], [4.02, 8.399, 6.235], [4.667, 7.1, 5.499], [5.421, 1.825, 5.811], [1.115, 1.322, 7.991], [5.444, 10.325, 10.649], [2.792, 3.655, 7.826], [5.012, 0.698, 8.161], [2.661, 8.774, 8.887], [3.067, 4.83, 5.431], [3.637, 3.643, 12.381], [8.626, 5.834, 9.126], [9.822, 7.256, 17.458], [7.571, 6.137, 19.05], [2.284, 2.013, 24.568], [5.81, 8.359, 20.63], [4.193, 9.607, 20.452], [5.819, 3.257, 20.22], [7.534, 8.411, 24.141], [2.282, 5.824, 23.046], [0.533, 8.412, 24.144], [0.534, 3.16, 24.143], [7.534, 6.938, 22.753], [8.988, 8.449, 20.26], [0.533, 9.662, 22.559], [0.892, 7.782, 19.73], [0.534, 1.689, 22.753], [5.784, 7.266, 24.567], [0.534, 4.412, 22.56], [7.371, 4.511, 20.376], [9.281, 9.705, 24.514], [3.118, 4.699, 16.008], [2.353, 5.536, 20.888], [6.512, 8.87, 18.263], [9.282, 2.013, 24.567], [9.274, 0.379, 20.831], [4.034, 8.41, 24.144], [7.532, 1.688, 22.753], [4.922, 4.507, 16.672], [5.783, 5.824, 23.045], [8.094, 7.811, 15.452], [1.919, 8.317, 16.4], [5.42, 2.528, 16.782], [0.29, 2.418, 19.869], [2.283, 7.264, 24.569], [0.394, 5.152, 18.793], [5.782, 0.575, 23.042], [9.283, 7.264, 24.568], [9.375, 5.332, 20.911], [3.83, 0.435, 18.832], [4.031, 4.41, 22.562], [0.366, 9.542, 20.442], [7.533, 9.661, 22.557], [4.192, 4.337, 20.466], [4.031, 9.66, 22.56], [2.631, 3.03, 20.595], [2.281, 9.706, 24.517], [2.282, 0.575, 23.044], [0.534, 6.939, 22.754], [9.283, 0.576, 23.042], [5.783, 2.015, 24.568], [5.782, 4.456, 24.519], [2.249, 0.024, 20.903], [2.246, 2.694, 17.75], [7.533, 3.16, 24.144], [4.033, 1.688, 22.754], [6.376, 4.465, 15.313], [4.033, 6.937, 22.757], [7.531, 4.411, 22.56], [2.28, 4.455, 24.52], [9.222, 1.851, 18.728], [9.283, 5.825, 23.044], [7.4, 9.736, 20.316], [5.722, 5.751, 20.872], [4.331, 5.264, 18.633], [2.13, 1.612, 19.319], [2.72, 9.821, 17.326], [9.283, 4.454, 24.517], [0.924, 10.44, 18.625], [5.657, 7.115, 18.964], [5.784, 9.706, 24.516], [0.811, 4.273, 20.524], [9.625, 6.78, 19.349], [4.033, 3.16, 24.144], [10.371, 5.403, 14.869], [3.214, 9.664, 14.085], [4.464, 9.843, 16.343], [7.2, 0.13, 15.996], [6.892, 2.214, 14.664], [7.664, 0.612, 18.818], [8.302, 5.664, 16.299], [4.924, 7.596, 14.312], [5.749, 6.564, 16.951], [2.134, 6.391, 17.705], [6.183, 8.516, 15.84], [1.333, 2.778, 15.686], [3.746, 8.224, 18.893], [8.272, 3.524, 18.874], [2.04, 0.502, 15.887], [5.854, 0.619, 17.631], [9.621, 9.423, 16.239], [6.794, 7.684, 12.39], [5.724, 0.366, 20.88], [9.847, 1.802, 16.886]]}, "structure_after_r2SCAN": {"cell_angstrom": [10.5, 10.5, 30.0], "elements": "O O O O O Si O Si O O O O Si O Si O Si O Si O O O O Si O Si Si Si O Si O O O Si O Si Si O Si Si O O Si O O Si O Si O O O O O O O Si Si O O O O Si O O O O O O Si O O Si O O O O Hf O Hf Hf Hf Hf O O O O O O O Hf O O O O O O Hf O Hf Hf O O O O O O Hf O O O O Hf O Hf O O O Hf O Hf O O O O Hf O O O O O Hf Hf Hf O O Hf Hf O O Hf O Hf Hf Hf O Ac O O Ac O Ac O O Ac Lu Ac O O O Lu Ac O O O", "tags": "11101000101010011001111111101001000111111101001000110011101000000100001011211122222121222121112122121111212211212121222222112212221211111211211211111111111111111111", "positions_angstrom": [[3.97, 2.004, 10.205], [2.407, 7.567, 9.891], [4.996, 5.737, 12.352], [7.817, 4.798, 8.197], [0.244, 4.348, 12.36], [1.522, 1.25, 6.446], [5.402, 3.393, 7.94], [4.64, 0.647, 6.577], [5.59, 1.94, 12.24], [2.52, 8.545, 5.626], [4.123, 4.744, 9.99], [1.077, 5.396, 6.927], [4.367, 0.546, 9.624], [9.558, 6.74, 8.158], [8.636, 4.002, 7.04], [9.328, 1.065, 9.421], [2.498, 7.476, 11.471], [3.071, 0.876, 6.332], [10.462, 2.067, 8.799], [3.922, 8.071, 12.008], [1.358, 8.395, 12.143], [7.862, 6.74, 10.237], [3.093, 0.99, 12.499], [9.714, 4.913, 13.521], [9.551, 4.889, 10.09], [10.42, 9.178, 12.496], [6.13, 0.355, 12.025], [1.106, 8.886, 6.343], [9.055, 3.662, 14.28], [4.436, 5.568, 5.945], [0.708, 10.421, 5.883], [0.658, 2.882, 10.034], [4.964, 9.688, 5.943], [10.241, 6.297, 6.738], [1.336, 2.779, 5.84], [8.081, 7.065, 11.838], [3.796, 4.991, 11.562], [7.705, 0.408, 11.636], [3.968, 2.105, 11.84], [9.083, 0.986, 11.04], [2.47, 5.902, 11.797], [9.23, 8.18, 12.059], [2.011, 4.146, 6.473], [10.268, 10.528, 11.592], [1.316, 8.785, 7.97], [4.153, 4.334, 8.424], [9.085, 2.556, 11.508], [5.995, 3.208, 6.416], [0.04, 7.7, 5.96], [4.352, 5.691, 7.566], [8.534, 5.774, 12.728], [0.207, 9.63, 14.002], [7.597, 3.036, 6.31], [9.241, 5.176, 6.071], [3.013, 10.153, 9.596], [10.146, 3.71, 11.005], [5.16, 7.298, 12.847], [9.753, 3.099, 7.782], [5.782, 10.138, 13.394], [5.626, 4.54, 5.551], [3.855, 8.33, 7.865], [4.02, 8.399, 6.235], [4.667, 7.1, 5.499], [5.421, 1.825, 5.811], [1.115, 1.322, 7.991], [5.4, 10.347, 10.657], [2.792, 3.655, 7.826], [5.012, 0.698, 8.161], [2.661, 8.774, 8.887], [3.067, 4.83, 5.431], [3.545, 3.592, 12.309], [8.626, 5.834, 9.126], [9.995, 8.035, 17.361], [8.0, 6.681, 18.932], [2.752, 2.669, 24.531], [6.341, 9.002, 20.686], [4.667, 10.198, 20.419], [6.281, 3.929, 20.224], [8.002, 9.067, 24.104], [2.75, 6.481, 23.009], [1.001, 9.068, 24.107], [1.002, 3.816, 24.106], [8.002, 7.594, 22.716], [9.41, 9.113, 20.17], [1.001, 10.318, 22.522], [1.281, 8.425, 19.657], [1.002, 2.345, 22.716], [6.252, 7.922, 24.53], [1.002, 5.068, 22.524], [7.855, 5.138, 20.346], [9.749, 10.361, 24.477], [3.331, 5.316, 16.137], [2.807, 6.24, 20.879], [6.846, 9.6, 18.346], [9.75, 2.669, 24.53], [9.71, 1.066, 20.783], [4.502, 9.067, 24.107], [8.0, 2.344, 22.716], [5.193, 5.192, 16.648], [6.251, 6.48, 23.008], [8.169, 8.57, 15.251], [2.128, 9.315, 16.481], [5.697, 3.213, 16.792], [0.806, 3.138, 19.886], [2.751, 7.92, 24.532], [0.858, 5.882, 18.689], [6.25, 1.231, 23.006], [9.751, 7.92, 24.532], [9.849, 6.045, 20.87], [4.231, 0.974, 18.805], [4.499, 5.066, 22.525], [0.762, 10.152, 20.41], [8.001, 10.318, 22.52], [4.683, 5.041, 20.426], [4.499, 10.317, 22.523], [3.136, 3.773, 20.386], [2.749, 10.362, 24.48], [2.75, 1.232, 23.007], [1.002, 7.595, 22.717], [9.751, 1.232, 23.005], [6.251, 2.671, 24.531], [6.25, 5.112, 24.482], [2.696, 0.678, 20.887], [2.611, 2.701, 17.55], [8.001, 3.816, 24.107], [4.501, 2.344, 22.717], [6.557, 5.16, 15.196], [4.501, 7.593, 22.72], [7.999, 5.068, 22.523], [2.748, 5.111, 24.483], [9.742, 2.354, 18.824], [9.751, 6.481, 23.007], [7.809, 10.393, 20.247], [6.205, 6.429, 20.848], [4.756, 5.895, 18.599], [2.575, 2.187, 19.402], [2.896, 11.07, 16.986], [9.751, 5.11, 24.48], [1.165, 11.178, 18.699], [6.119, 7.776, 18.966], [6.252, 10.362, 24.479], [1.258, 5.019, 20.442], [10.0, 7.445, 19.217], [4.501, 3.816, 24.108], [10.492, 5.72, 14.665], [2.882, 9.748, 14.012], [4.665, 10.586, 16.228], [7.349, 0.819, 15.811], [6.856, 2.861, 14.523], [8.104, 1.224, 18.688], [8.482, 6.472, 16.133], [4.858, 7.753, 14.345], [6.031, 7.298, 16.916], [2.644, 7.342, 17.782], [6.206, 9.201, 15.405], [1.445, 3.572, 15.681], [4.248, 8.646, 19.171], [8.832, 4.044, 19.036], [2.133, 1.271, 15.322], [6.192, 1.233, 17.578], [9.693, 10.203, 16.136], [6.663, 7.654, 12.349], [6.177, 1.029, 20.851], [10.196, 2.368, 16.931]]}, "run_times": ["melt and quench of 2 cells with the learned potential PET-MAD, 64 runs (164 atoms): 3,224 to 7,169 s each on 4 vCPUs (AMD EPYC, Intel Xeon).", "r²SCAN relaxation, 128 runs (164 atoms): 343 to 2,541 s each on 16 vCPUs (AMD EPYC, Intel Xeon).", "HSE06 single point, 4 runs (164 atoms): 760 to 2,092 s each on 16 vCPUs (AMD EPYC, Intel Xeon)."]}